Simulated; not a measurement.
{"formula": "GeTe", "space_group": "R3m", "property": "point defect", "of": {"defect": "Si on Ge's site"}, "method": {"name": "r²SCAN+rVV10 supercell at one k-point, searched from several starting structures in PBEsol, corrected for its size, and set against HSE06's band edges, with the energies of the states that are stable or nearly so from a larger supercell of 100 atoms", "program": "VASP 6.6.1, with our DFT code for the band edges and the permittivity, and pydefect 0.10.1 for the correction", "known_error": "This sort of defect wasn't checked systematically, but donors' levels deeper than 0.1 eV were 0.4 eV from measured ones on average, and anion vacancies' 0.6 eV; formation energies were 0.5 eV off for Schottky and Frenkel pairs, nearly all in halides, and a like calculation of neutral oxygen vacancies was 0.8 eV off; those tests had no larger supercell. This method failed a later check on impurities in Ge, which was that check's only host with a gap under 1 eV. It missed 7 of 21 measured levels, and we allowed at most a fifth. With each missed one put at a band edge, it was off by 24% of the gap on average, and a guess of mid-gap by 23%. That leaves out 9 more, which it hadn't settled or hadn't been run for."}, "notes": ["Charges from +2 to −2 were calculated, in a supercell of 50 atoms whose images lie 10.8 Å apart. There, at one mean-value k-point, away from Γ, VASP relaxed 26 defect structures with PBEsol, and then, with r²SCAN+rVV10, the best at each charge that the defect held. A relaxation stops, often at its first step in the second functional, once it is predicted to gain under 4 meV more in the first or 8 meV in the second, and that gain is counted. One that runs out of steps may have up to 50 meV left. The size correction (after Kumagai and Oba) uses a static permittivity of 39 to 104 by axis.", "The remaining notes are on the crystal's structure and ground state.", "A real form can lie above another if it is made at high pressure or temperature. DFT can also misrank two forms, as r²SCAN puts rutile above anatase, and hcp Co above bcc.", "Without spin–orbit coupling, a narrow gap in r²SCAN+rVV10 of a compound of Sb, Te, Hg or Tl can be too wide as well as too narrow."], "caution": "Some of these results are doubtful; see the notes after them.", "structure": {"cell": {"a": 4.172, "c": 10.81}, "sites": [["Ge", "3a", 0, 0, 0], ["Te", "3a", 0, 0, 0.4677]], "relaxed_in": "r²SCAN+rVV10", "starting_structure": "a calculated one from the Materials Project"}, "values": {"host_band_gap_eV": 0.73, "stable_charges": [0], "transition_levels": [], "formation_energy_with_fermi_level_at_valence_band_top_eV": {"0": 0.69, "-1": 1.74, "-2": 2.64}, "formation_energy_with_fermi_level_in_mid_gap_eV": 0.69, "growth_for_these_energies": {"favours_the_defect": "most", "chemical_potentials_from_elements_at_0_K_eV": {"Si": -0.11, "Ge": 0.0}, "in_equilibrium_with": ["elemental Ge", "solid Si₂Te₃ from our own calculations"]}}, "ground_state": {"method": "r²SCAN+rVV10", "program": "our DFT code", "energy_above_hull_meV_per_atom": 24, "magnetic_order": "none"}, "notes_on_the_results": {"notes": ["Aligned by the mean electrostatic potential, HSE06's valence-band top lies 0.09 eV below r²SCAN+rVV10's, and its conduction-band bottom 0.12 eV above r²SCAN+rVV10's, whose gap is 0.52 eV with the supercell's settings. These values leave out spin–orbit coupling, which narrows the ground state's gap by 0.08 eV. Unless it is said below, a deep level stays put while those edges move, so its depth changes by that edge's shift.", "With r²SCAN+rVV10, VASP also relaxed the states that are stable or nearly so in a larger supercell, of 100 atoms whose images lie 14.0 Å apart, and corrected them likewise. That changed their energies by −0.01 eV at 0 and +0.03 eV at −1. The results include those changes, while the structures and any other state's energy are the first cell's. Counting from the valence-band top, the first cell alone gave no level in the gap.", "The defect is neutral at every Fermi level, with no level in the gap. No negative state was found to be stable in the gap (though the crossing (0/−1) lies only 0.32 eV inside the conduction band).", "At a charge of 0, it has 6 Te at 2.73 to 3.21 Å, where Ge had 6 Te at 2.81 to 3.23 Å.", "At a charge of −1 and −2, where it isn't stable, the last carriers may be the band's own, which only so small a cell holds near the defect. An electron that might trap itself beside it wasn't sought. Only the nearest neighbours are listed, so longer bonds may be left out.", "The functionals r²SCAN+rVV10, HSE06 and DD-RSH-CAM agree that this defect stays neutral, with no donor or acceptor level. These results aren't independent: each hybrid starts from r²SCAN+rVV10's structures and spins and tries no other charge, and r²SCAN+rVV10 takes HSE06's band edges.", "Across a series of dopants on Ge's site in this crystal, r²SCAN+rVV10 and HSE06 agree on the trend of the levels that both give as values. Among 13 dopants, 33 pairs of those levels have the same charges and lie at least 5% of the gap apart in some functional, and both put 33 of these pairs in the same order. That leaves out any level that one of them doesn't settle, on which they may agree less. On whether a dopant can turn positive, negative, both or neither anywhere in the gap, they agree for 17 of the 21 whose stable charges both give. DD-RSH-CAM has too few of those levels to be compared.", "The remaining notes are on the crystal's structure and ground state.", "The crystal lies 24 meV per atom above another structure of this formula, one from Alexandria in space group R-3m, whose strongest bonds, judged by their lengths, form layers."]}, "run_times": {"this_property": ["Our DFT code, r²SCAN single point, 2 runs (2 atoms): 4 s (9×9×9 k-mesh) and 7 s (196 k-points) on 4 vCPUs (Intel Xeon).", "Our DFT code, r²SCAN single point with band energies, 4 runs (2 atoms): from 4 s (432 k-points, bands at 45 k-points) to 12 s (432 k-points, bands at 249 k-points) on 4 vCPUs, summing to 24 s.", "Our DFT code, HSE06 single point with band energies (2 atoms, 7×7×7 k-mesh, bands at 8 k-points): 24 s on 16 vCPUs (AMD EPYC).", "Our DFT code, r²SCAN DFPT Γ-point phonons, permittivity and Born charges with their ground state (2 atoms, 9×9×9 k-mesh, 18×18×18 k-mesh for the density and further k-points of its own for the field's response): 2.0 min on 4 vCPUs (AMD EPYC).", "pydefect, finite-size charge corrections, 26 runs: 1 to 6 s each on 4 vCPUs (AMD EPYC), summing to 75 s.", "Its runs, timed or not, include those on the perfect crystal, and any on an element, but not those behind its hull of competing phases."]}}